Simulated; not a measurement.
{"formula": "Zr8ZnSn2", "space_group": "C2/m", "property": "Mössbauer parameters", "of": {"nucleus": "119Sn"}, "method": {"name": "r²SCAN", "program": "dft", "known_error": "In our tests its isomer shifts missed 27 measured ones by 0.12 mm/s on average, and its splittings were typically a quarter off, and too large for tin(II)."}, "notes": ["The parameters are for atoms at rest. Velocities are for the γ ray of 23.87 keV. The splitting has the sign of eQVzz, for the excited level's tabulated quadrupole moment Q of −132 mb (Stone, IAEA, INDC(NDS)-0833, 2021).", "The hyperfine field rests on the calculated magnetic order, leaves out its orbital and dipolar parts, and isn't given as a value. At Sb in Pd₂MnSb it was 15% too large (Phys. Rev. C 13, OSTI 7362589).", "The isomer shift is against CaSnO₃ or SnO₂, from the density at the nucleus by a straight line that is fitted to the measured shifts of 27 sites. How well it ranks similar crystals hasn't been tested.", "Spin–orbit coupling is left out, which can move the gradients at and beside Sn. In our tests it moved some heavy elements' by next to nothing, and Bi's in Bi₂Se₃ by over half.", "The gradients are those of the magnetic state, whose order, uneven filling of the orbitals or slight distortion can give a site a gradient or an asymmetry that the structure's symmetry forbids."], "caution": "The crystal's structure or ground state is in some doubt; see the notes after the results.", "values": {"sites": {"Sn": {"isomer_shift_mm_per_s": 1.66, "quadrupole_splitting_mm_per_s": -0.63, "Vzz_1e21_V_per_m2": 7.5, "asymmetry": 0.2, "Vzz_axis": "at 90° to its shortest bond (to Zr)", "contact_hyperfine_field_T": null}}}, "structure": {"cell": {"a": 15.699, "b": 4.421, "c": 7.425, "beta": 109.97}, "sites": [["Zr", "4i", 0.0899, 0, 0.4454], ["Zr", "4i", 0.1793, 0, 0.9177], ["Zr", "4i", 0.3596, 0, 0.8055], ["Zr", "4i", 0.4555, 0, 0.2439], ["Zn", "2a", 0, 0, 0], ["Sn", "4i", 0.282, 0, 0.3468]], "relaxed_in": "r²SCAN", "starting_structure": "a calculated one from the Alexandria database"}, "ground_state": {"method": "r²SCAN", "program": "dft", "energy_above_hull_meV_per_atom": 108, "magnetic_order": "ferromagnetic", "kind_of_order_is_decided_in_this_method": false}, "notes_on_the_results": {"notes": ["At Sn the calculation gives a contact hyperfine field of +1.5 T, counted as positive along the crystal's net spin moment.", "By Löwdin's projections, Sn's valence shell holds 1.35 s and 3.13 p electrons, of which the p orbital along the axis of Vzz holds 0.99 electrons, and the two across it 1.07 each on average. These counts move charge from anions to cations, so they compare only between sites with like neighbours, and to about 0.03 electron. In our tests an imbalance of under 0.2 electron followed the gradient poorly. In a few test crystals an s electron was worth about +3.6 mm/s of shift, and a p electron −0.4.", "The remaining notes are on the crystal's structure and ground state.", "The magnetic order is undecided, since the lowest states are too close to rank with confidence. DFT often gives a metal weak moments that the real one lacks, so this one's may not be real."]}, "run_times": {"this_property": ["r²SCAN single point with electric field gradients, 2 runs (11 atoms, spin-polarised): 54 s (432 k-points) and 2.1 min (972 k-points) on 16 vCPUs (AMD EPYC).", "r²SCAN single point (11 atoms, 432 k-points, spin-polarised): 1.7 min on 16 vCPUs (Intel Xeon).", "Together these used 76 vCPU-minutes."]}}